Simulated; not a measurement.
{"formula": "V12MoSn3", "space_group": "Pmmm", "property": "magnetic ground state among collinear orders", "method": {"name": "r²SCAN", "program": "dft", "known_error": "On metals of V to Ni other than oxides and halides in our tests, it told rightly whether a magnet has a net moment or is an antiferromagnet in 82 of 96, made strong magnets' net moments 14% too large on average, and gave moments to 13 of 22 that have no magnetic order. Its competing phases and elements may have used any of our builds. Put on one zero, their energies agreed within 0.13 meV per atom in nine of ten, but about one magnetic run in fifty ended in another state."}, "notes": ["The moments are spins alone, and a site's is that within a sphere whose radius is about 0.4 of its atom's shortest bond.", "A label such as V1 counts that element's sites, in the structure's order.", "The values with spin–orbit coupling rest on a further run, with no atom moved and the spins started along c. All the others leave it out.", "Plain r²SCAN's moments in the antiferromagnetic metals that we tested were about right where the measured ones are large, but 1 to 2 μB too high where those are about 2 μB or less. Plain r²SCAN also gives moments, small or large, to many metals that have no magnetic order."], "caution": "Some of these results are doubtful; see the notes after them.", "values": {"magnetic_order": "antiferromagnetic", "kind_of_order_is_decided_in_this_method": true, "net_moment_μB_per_formula_unit": 0.0, "site_moments_μB": {"V1": [0.28, -0.28], "V2": [0.91, -0.91], "V3": [0.31, -0.31], "V4": [0.54, -0.54], "V5": [0.08, -0.08]}, "with_spin_orbit": {"sizes_of_spin_moments_μB": {"V": {"from": 0.09, "to": 0.92}}}, "without_it_on_the_same_k_points": {"sizes_of_spin_moments_μB": {"V": {"from": 0.08, "to": 0.92}}}, "list_of_orders": [{"order": "spins opposed in all of the V2–V2 pairs at 2.45 Å (0.8 μB on only half of the V)", "energy_meV_per_magnetic_atom": -7.4}, {"order": "no moments", "energy_meV_per_magnetic_atom": 0}]}, "structure": {"cell": {"a": 4.911, "b": 4.929, "c": 9.801}, "sites": [["V", "2i", 0.26, 0, 0], ["V", "2j", 0.2507, 0, 0.5], ["V", "2r", 0, 0.5, 0.1176], ["V", "2r", 0, 0.5, 0.3717], ["V", "4v", 0.5, 0.2592, 0.2408], ["Mo", "1f", 0.5, 0.5, 0], ["Sn", "1h", 0.5, 0.5, 0.5], ["Sn", "2q", 0, 0, 0.2489]], "relaxed_in": "r²SCAN", "starting_structure": "a calculated one from the Alexandria database"}, "ground_state": {"method": "r²SCAN", "program": "dft", "energy_above_hull_meV_per_atom": 44}, "notes_on_the_results": {"notes": ["By their coarse meshes of k-points, the list's energies can be several meV off.", "Spins are opposed in all of the V2–V2 pairs at 2.46 Å and in all of the V4–V4 pairs at 2.51 Å. The spins form alternating (102) layers, 1.8 Å apart. DFT often gives a metal weak moments that the real one lacks, so this one's may not be real.", "This is the lowest state found from 15 collinear starts. The list's distances and energies, per magnetic atom, are from rougher runs with fewer k-points, on the structure relaxed from parallel spins. The order that ends lowest has all of V2–V2 at 2.45 Å and all of V4–V4 at 2.51 Å opposed. With the two compared states relaxed and with the full k-points, this state lies 8.3 meV per magnetic atom below the state without moments. The atoms that count as magnetic here are 1/3 of the V.", "In its magnetic order, a distortion strains the crystal by up to 0.3% and shifts atoms by up to 0.02 Å, which is averaged out in the structure that is given."]}}